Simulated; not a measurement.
{"formula": "Cu2MgSiTe4", "space_group": "I-42m", "property": "point defect", "of": {"defect": "Si on Mg's site"}, "method": {"name": "HSE06 supercell at one k-point, with the atoms held where r²SCAN+rVV10 left them after a search in PBEsol, and corrected for its size", "program": "VASP 6.6.1, with our DFT code for the band gap and the permittivities, and pydefect 0.10.1 for the correction", "known_error": "This sort of defect wasn't checked systematically, but donors' levels deeper than 0.1 eV were 0.3 eV from measured ones on average, and anion vacancies' 0.5 eV."}, "notes": ["Charges from +2 to −2 were calculated, in a supercell of 48 atoms whose images lie 11.3 Å apart. There, at one mean-value k-point, away from Γ, VASP relaxed 19 defect structures with PBEsol, and then, with r²SCAN+rVV10, the best at each charge that the defect held. A relaxation stops, often at its first step in the second functional, once it is predicted to gain under 4 meV more in the first or 8 meV in the second, and that gain is counted. One that runs out of steps may have up to 50 meV left. The size correction (after Kumagai and Oba) uses a static permittivity of 10.5 to 11.1 by axis.", "Only the nearest neighbours are listed, so longer bonds may be left out.", "The remaining notes are on the crystal's structure and ground state.", "r²SCAN+rVV10 puts Cu's and Ag's filled d levels too high, so such a compound's gap is typically 0.6 to 1.1 eV too narrow, and can close.", "With spin–orbit coupling a gap in r²SCAN+rVV10 is usually too narrow, so it needn't be nearer the real one than the gap without."], "caution": "Some of these results are doubtful; see the notes after them.", "values": {"host_band_gap_eV": 1.56, "stable_charges": [2, 1, 0, -1], "transition_levels": [{"charges": "+2/+1", "above_valence_band_eV": 0.33, "below_conduction_band_eV": 1.23}, {"charges": "+1/0", "above_valence_band_eV": 0.53, "below_conduction_band_eV": 1.03}, {"charges": "0/-1", "above_valence_band_eV": null, "below_conduction_band_eV": null}]}, "structure": {"cell": {"a": 6.11, "c": 11.741}, "sites": [["Cu", "4d", 0, 0.5, 0.25], ["Mg", "2a", 0, 0, 0], ["Si", "2b", 0, 0, 0.5], ["Te", "8i", 0.232, 0.232, 0.3667]], "relaxed_in": "r²SCAN+rVV10", "starting_structure": "a calculated one, made by putting other elements into a structure from the Materials Project or the Crystallography Open Database and relaxing it with the learned potential PET-OMat"}, "ground_state": {"method": "r²SCAN+rVV10", "program": "our DFT code", "energy_above_hull_meV_per_atom": 25, "magnetic_order": "none"}, "notes_on_the_results": {"notes": ["VASP then ran HSE06 on five of the defect's structures and on the perfect cell, with the atoms held. Those are the states that were stable in r²SCAN or might become so, and the hybrid hasn't tested any other charge. The valence-band top is the perfect cell's highest level, moved by r²SCAN's step from its k-point to the true top, and the gap of 1.6 eV is HSE06's by our DFT code. These values leave out spin–orbit coupling, which narrows the ground state's gap by 0.15 eV.", "A carrier that is widely spread in r²SCAN isn't shown to be localised in the hybrid. In so small a cell its exchange with itself and the size correction then make its level too deep, so that isn't settled.", "As the Fermi level rises through the gap, the defect's charge goes from +2 to +1, then 0, then −1. (+2/+1) lies 0.33 eV above the valence-band top and 1.23 eV below the conduction-band bottom. (+1/0) lies 0.53 eV above the valence-band top and 1.03 eV below the conduction-band bottom. (0/−1) isn't settled, and came out 1.49 eV above the valence-band top and 0.07 eV below the conduction-band bottom.", "Counting from the valence-band top, the study from r²SCAN+rVV10's energies, in the same gap, has (+2/+1) at 0.40 eV; (+1/0) at 0.65 eV; (0/−1) at 1.51 eV; (−1/−2) at 1.53 eV. Not all of that study's levels are settled.", "At a charge of +2, it has 4 Te at 2.64 Å, where Mg had 4 Te at 2.80 Å. At a charge of +1, with one unpaired electron and 57% of the atoms' spin on one Si and two Te, it has 4 Te at 2.70 Å, where Mg had 4 Te at 2.80 Å. At a charge of 0, it has 4 Te at 2.72 to 2.77 Å, where Mg had 4 Te at 2.80 Å, and lies 0.4 Å off the site. At a charge of −1, with one unpaired electron and 72% of the atoms' spin on three Si and four Te, it has 4 Te at 2.67 to 2.72 Å, where Mg had 4 Te at 2.80 Å, and lies 0.3 Å off the site.", "The charge +1 is stable by only 0.10 eV, which is within this method's error, so it may not be stable at all."]}, "run_times": {"this_property": ["Our DFT code, r²SCAN single point, 2 runs (8 atoms): 13 s (75 k-points) and 15 s (200 k-points) on 4 vCPUs (Intel Xeon).", "Our DFT code, r²SCAN single point with band energies, 3 runs (8 atoms): from 6 s (75 k-points, bands at 14 k-points) to 10 s (75 k-points, bands at 49 k-points) on 4 vCPUs, summing to 24 s.", "Our DFT code, HSE06 single point with band energies (8 atoms, 75 k-points, bands at 4 k-points): 74 s on 16 vCPUs (AMD EPYC).", "Our DFT code, r²SCAN DFPT Γ-point phonons, permittivity and Born charges with their ground state (8 atoms, 5×5×5 k-mesh, further k-points of its own for the field's response): 60 s on 16 vCPUs (AMD EPYC).", "pydefect, finite-size charge corrections, 22 runs: 2 to 3 s each on 4 vCPUs (AMD EPYC), summing to 47 s.", "Its runs, timed or not, include those on the perfect crystal, and the semilocal search for the defect's structures."]}}